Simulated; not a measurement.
{"formula": "Mg3Pt2Ge2", "space_group": "Pbcm", "property": "relaxed structure and formation energy", "method": {"name": "r²SCAN", "program": "our DFT code", "known_error": "On alloys and other crystals with few anions or none in our tests, it missed measured formation enthalpies by 0.05 eV per atom and volumes by 1.5% on average. Its competing phases and elements may have used any of our builds. Put on one zero, their energies agreed within 0.13 meV per atom in nine of ten, but about one magnetic run in fifty ended in another state."}, "notes": ["A learned potential took the relaxation's first steps, and DFT finished it. No distortion of lower symmetry was looked for, except any that an order of spins or orbitals brings, so the crystal may be unstable against one.", "The values with spin–orbit coupling rest on a further run, with no atom moved. All the others leave it out. In our tests on six compounds, our DFT code and VASP differed by 0.01 eV per atom on average in the coupling's effect on the formation energy.", "The hull is built from a list of measured and predicted phases of these elements, in the same method. Most of those were relaxed by a learned potential and then loosely by DFT, which in a few left the potential's cell as it was.", "In our tests the cohesive energies of 22 transition metals missed by 0.4 eV per atom on average, and a compound carries its elements' errors in proportion.", "The states at the Fermi level are averaged over about 0.1 eV.", "A label such as Mg1 counts that element's sites, in the structure's order.", "The formation energy is relative to hcp Mg, fcc Pt and diamond Ge.", "Our list of phases has no other structure of this formula, so none was compared."], "structure": {"cell": {"a": 5.228, "b": 7.399, "c": 12.895}, "sites": [["Mg", "4d", 0.1179, 0.2498, 0.25], ["Mg", "8e", 0.3596, 0.6109, 0.598], ["Pt", "8e", 0.1373, 0.544, 0.095], ["Ge", "4c", 0.1679, 0.25, 0], ["Ge", "4d", 0.3984, 0.5975, 0.25]], "relaxed_in": "r²SCAN", "before_relaxation": {"source": "a guess, made by putting other elements into another crystal's structure, and relaxing or resizing it with learned potentials", "space_group": "Pbcm", "cell": {"a": 5.217, "b": 7.447, "c": 13.013}, "sites": [["Mg", "4d", 0.1203, 0.2484, 0.25], ["Mg", "8e", 0.358, 0.6113, 0.599], ["Pt", "8e", 0.1409, 0.5398, 0.0948], ["Ge", "4c", 0.1589, 0.25, 0], ["Ge", "4d", 0.3949, 0.6005, 0.25]]}}, "values": {"formation_energy_eV_per_atom": -0.648, "energy_above_hull_meV_per_atom": 0, "cohesive_energy_eV_per_atom": 4.11, "band_gap_eV": 0.0, "states_at_fermi_level_per_eV_per_atom": 0.22, "unenhanced_sommerfeld_coefficient_mJ_per_K2_per_mol_of_atoms": 0.52, "density_g_per_cm3": 8.1, "volume_Å3_per_atom": 17.82, "magnetic_order": "none", "formation_energy_with_spin_orbit_eV_per_atom": -0.63, "band_gap_with_spin_orbit_eV": 0.0, "states_at_fermi_level_with_spin_orbit_per_eV_per_atom": 0.23, "dimensions_of_bonding": 3, "is_polar": false, "nearest_neighbours_Å": {"Pt–Ge": 2.45, "Mg–Ge": 2.77, "Mg–Pt": 2.79}, "neighbours": {"Mg1": "5 Ge at 2.77 to 3.23 Å, 4 Pt (2 at 2.84 and 2 at 2.96 Å) and 2 Mg at 3.34 Å", "Mg2": "4 Pt at 2.79 to 2.87 Å, 5 Ge at 2.80 to 3.20 Å and 3 Mg (1 at 3.26, 1 at 3.34 and 1 at 3.35 Å)", "Pt": "3 Ge (1 at 2.45, 1 at 2.50 and 1 at 2.52 Å), 6 Mg at 2.79 to 2.96 Å and 1 Pt at 2.91 Å", "Ge1": "4 Pt (2 at 2.50 and 2 at 2.52 Å) and 8 Mg at 2.96 to 3.23 Å", "Ge2": "2 Pt at 2.45 Å (109° apart) and 7 Mg at 2.77 to 2.96 Å"}, "shortest_distances_of_other_pairs_Å": {"Ge–Ge": 3.85}, "lowest_mixture_of_other_formulas": [{"formula": "MgPtGe", "space_group": "P-62c", "share_of_atoms": 0.643, "formation_energy_eV_per_atom": -0.65, "structure_is_from": "our own calculations"}, {"formula": "Mg2Ge", "space_group": "Fm-3m", "share_of_atoms": 0.214, "formation_energy_eV_per_atom": -0.351, "structure_is_from": "the Materials Project"}, {"formula": "MgPt", "space_group": "P4/mmm", "share_of_atoms": 0.143, "formation_energy_eV_per_atom": -0.912, "structure_is_by_analogy": true}], "energy_above_that_mixture_meV_per_atom": -25}, "notes_on_the_results": {"notes": ["The relaxed crystal is itself among the listed phases, one built by analogy with a form of Mg₃Pd₂Ge₂.", "No moments survive from a start with parallel spins."]}, "run_times": {"relaxation_and_ground_state": ["The learned potential PET-MAD, first guess at the structure, which DFT may not use (28 atoms): 12 s on 4 vCPUs (AMD EPYC).", "Our DFT code, r²SCAN single point, 2 runs (28 atoms): 31 s (60 k-points, light settings) and 69 s (24 k-points, spin-polarised) on 4 vCPUs (Intel Xeon).", "Our DFT code, r²SCAN single point, 2 runs (28 atoms): 15 s (180 k-points) and 20 s (60 k-points, spin-polarised, light settings) on 16 vCPUs.", "Our DFT code, r²SCAN relaxation (28 atoms, 105 k-points, 7 steps): 18 s on 16 vCPUs (AMD EPYC).", "Our DFT code, r²SCAN single point with band energies (28 atoms, 108 k-points, bands at 118 k-points): 57 s on 16 vCPUs (Intel Xeon).", "Our DFT code, r²SCAN single point with density of states (28 atoms, 48 k-points, 384-point k-mesh for the density of states): 38 s on 16 vCPUs (Intel Xeon).", "Our DFT code, r²SCAN+SOC single point with density of states (28 atoms, 48 k-points, 384-point k-mesh for the density of states): 3.3 min on 16 vCPUs (Intel Xeon).", "Together these used 1.7 vCPU-hours."]}}